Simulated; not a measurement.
{"formula": "NbNi2Pt8", "space_group": "C2/m", "property": "orbital make-up of the electronic states", "method": {"name": "r²SCAN, with Löwdin's projections of the states", "program": "our DFT code", "known_error": "In our tests on 61 crystals, our DFT code and VASP agreed within 0.05 eV on a centre and 1 point on a share nine times in ten, but another choice of orbitals often changes a share by 10 to 60% of itself, and typically moves a centre by 0.1 eV, or by 0.3 for an early metal's d and 0.7 for a metal's p."}, "notes": ["Our DFT code projects the states on free atoms' orbitals, made orthogonal by Löwdin's method, and our own script averages over energy, so counts and shares are approximate.", "A shell's centre is the mean energy of the middle 80% of its filled states, over all its element's atoms, and its marks are the means around their 10% and 90% points. Its count includes its share of the bonds, so a formally empty shell has one too.", "Energies are from the Fermi level, and states are counted down to −12 eV, or −17 for Nb 4d. A shell may have gaps between its marks, so its centre is a mean and needn't be a level. Weight in a distant band can pull a mark far out, and the centre too.", "Densities of states are of both spins, and are converged to about 5%, except beside narrow peaks and in dips. Those at the Fermi level are averaged over about 0.1 eV, so beside a steep edge they take in its tail.", "The rest of the states lies in shells that aren't named, such as most elements' outer s, or in no orbital, as between the atoms. Most metals' empty p shells aren't projected on, so their neighbours' counts and shares take in part of that weight.", "These states are calculated without spin–orbit coupling, which would split Pt 5d.", "The remaining notes are on the crystal's structure and ground state.", "r²SCAN can give a metal moments that are too large, or that the real one lacks, and can choose the wrong order."], "caution": "The crystal's structure or ground state is in some doubt; see the notes after the results.", "structure": {"cell": {"a": 13.951, "b": 3.921, "c": 6.189, "beta": 106.46}, "sites": [["Nb", "2a", 0, 0, 0], ["Ni", "4i", 0.2772, 0, 0.3661], ["Pt", "4i", 0.0997, 0, 0.4511], ["Pt", "4i", 0.1828, 0, 0.9192], ["Pt", "4i", 0.3621, 0, 0.812], ["Pt", "4i", 0.4526, 0, 0.2747]], "relaxed_in": "r²SCAN", "starting_structure": "a calculated one from the Alexandria database"}, "values": {"filled_shells": {"Nb 4d": {"electrons_per_atom": 4.0, "centre_eV": -3.78, "lower_mark_eV": -6.6, "upper_mark_eV": -0.8}, "Ni 3d": {"electrons_per_atom": 8.7, "centre_eV": -2.04, "lower_mark_eV": -4.2, "upper_mark_eV": -0.6}, "Pt 5d": {"electrons_per_atom": 8.9, "centre_eV": -3.65, "lower_mark_eV": -6.2, "upper_mark_eV": -1.0}}, "states_at_the_fermi_level_per_eV_per_atom": 0.95, "mean_states_per_eV_per_atom_in_ranges_from_the_fermi_level": {"−1.5 to 0 eV": 1.18, "−0.3 to 0 eV": 0.95, "0 to 0.3 eV": 0.86, "0 to 1.5 eV": 0.62}, "shares_at_the_fermi_level_percent": {"Pt 5d": 57, "Ni 3d": 25, "Nb 4d": 8, "the rest": 10}, "states_at_the_fermi_level_per_eV_per_atom_of_its_element": {"Nb 4d": 0.84, "Ni 3d": 1.3, "Pt 5d": 0.75}}, "ground_state": {"method": "r²SCAN", "program": "our DFT code", "energy_above_hull_meV_per_atom": 47, "magnetic_order": "ferromagnetic", "kind_of_order_is_decided_in_this_method": false}, "notes_on_the_results": {"notes": ["Within 1.5 eV of the Fermi level the density of states, per eV and atom and averaged over about 0.1 eV, is highest (1.49) at the lower end of that range. Within 1.5 eV of the Fermi level it is lowest (0.38) at the upper end of that range.", "The remaining notes are on the crystal's structure and ground state.", "The magnetic order is undecided, since the lowest states are too close to rank with confidence."]}, "run_times": {"this_property": ["Our DFT code, r²SCAN single point with density of states (11 atoms, 600 k-points, 3,564-point k-mesh for the density of states, spin-polarised): 6.9 min on 16 vCPUs (Intel Xeon)."]}}